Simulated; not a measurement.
{"formula": "Nb3Al", "space_group": "Pm-3n", "property": "electron–phonon coupling and superconductivity", "method": {"name": "An attempt at harmonic phonons and their coupling to the electrons by linear response in r²SCAN, without spin–orbit coupling, and then at the isotropic Eliashberg equations, with an assumed μ* of 0.13, the conventional value (arXiv:cond-mat/9604124), which we take at the phonons' root mean square energy", "program": "dft", "known_error": "In our tests, several metals that have been made had an imaginary phonon in PBEsol, and of the 48 that didn't, three had one in r²SCAN."}, "notes": ["The DFT code relaxed the crystal again in r²SCAN, where its volume is the same. Linear response gave its harmonic phonons and their coupling to the electrons, on a mesh that stands for a supercell 16 Å wide. The electrons' smearing of 0.4 eV, with which the phonons were calculated, can hide a weak charge-density wave. For the sums over the Fermi surface, the phonons and their coupling were interpolated onto a much denser mesh."], "caution": "Some of these results are doubtful; see the notes after them.", "structure": {"cell": {"a": 5.184}, "sites": [["Nb", "6c", 0.25, 0, 0.5], ["Al", "2a", 0, 0, 0]], "relaxed_in": "r²SCAN", "starting_structure": "a calculated one from the Materials Project"}, "values": {"electron_phonon_coupling_lambda": null, "superconducting_temperature_K": null}, "measured": ["The measured superconducting critical temperature is 18.8 K (quoted by Koutná et al., Materials, 2019).", "The measured Sommerfeld coefficient is 36 mJ/K² per mole of formula units, by heat capacity (quoted by Stewart, arXiv:1505.06393, 2015).", "A measured coefficient includes the enhancement of the electrons' mass by phonons and by spin fluctuations."], "ground_state": {"method": "r²SCAN", "program": "dft", "energy_above_hull_meV_per_atom": 37, "magnetic_order": "none"}, "notes_on_the_results": {"notes": ["No value is given. In r²SCAN it has an imaginary harmonic phonon, of 4.5i meV at Γ, with 256 k-points. An earlier run, on another mesh of 216 k-points, found the phonons at that same wavevector real. So that mode depends on the meshes, and these runs don't settle whether the crystal is stable. Over the three modes of that frequency, Nb has 100% of the atoms' mean square displacement. Of the mean square motion between Nb and its nearest neighbours (Nb), nearly all is across the bonds. The run stops at the first phonon past about 2.5i meV, so any that it hadn't reached may be more strongly imaginary. There were 2 runs, in which the phonons' mesh, the k-points and the Fermi surface's mesh stood for supercells of the following widths. At 16, 31 and 83 Å, some phonons came out imaginary between the calculated wavevectors, and λ was 3.42. At 18, 36 and 108 Å, a calculated phonon was imaginary, at 4.5i meV. The last run that gave numbers is the one at 16, 31 and 83 Å.", "The run's numbers follow all the same. They may be far off.", "Coupling: λ = 3.42, with 1.70 states per eV per atom at r²SCAN's Fermi level. The phonons that couple have a logarithmic mean of 11.7 meV and a root mean square of 14.3 meV, so λ⟨ω²⟩ = 700 meV². That product goes inversely as the mass of the atoms that move, so it weighs light atoms most, and compares the strength of scattering only between crystals of like masses. The highest phonon is 37.0 meV.", "Phonons under 12.8 meV give half of λ. By wavevector, the 29% of the zone that couples most strongly gives half. The three lowest of the 24 branches give 28%. By the atoms that move, Nb gives 3.25 and Al gives 0.17.", "Transition: the isotropic Eliashberg equations give 33.9 K with an assumed repulsion of μ* = 0.13 at the phonons' root mean square energy, 36.6 K with 0.10 and 31.2 K with 0.16. McMillan's formula gives 24.7 K, and Allen and Dynes's 33.4 K.", "The anisotropic equations, which let the gap vary over the Fermi surface as it can in a clean crystal, and follow the density of states away from the Fermi level, give 35.3 K. At a quarter of that temperature, the middle 90% of the states at the Fermi level have gaps of 7.11 to 10.15 meV, a spread of 35% of their mean.", "The coupling makes the electrons 1 + λ = 4.42 times as heavy, and with that their heat capacity over the temperature is γ = 70.99 mJ/(mol K²) per formula unit. The bands alone give a plasma energy of E = 4.5 eV and a Fermi speed of v = 0.28 × 10⁶ m/s, in the mean over directions. Without defects, the London penetration depth is then ħc√(1 + λ)/E = 92 nm. Mitrović's fit gives a superconducting gap of Δ = 7.93 meV for the isotropic transition, and so a coherence length of ħv/(πΔ(1 + λ)) = 1.68 nm.", "With an eighth of the points on the mesh for the Fermi surface, λ comes out 3% lower, and the transition 0.4 K lower. The density of states on the mesh for the Fermi surface is 5% below the converged one, so λ is probably about as much too low. The figure that is given for the states at the Fermi level is the converged one, and not the mesh's. These numbers are from the run at 16, 31 and 83 Å. The phonons were calculated directly at none of the wavevectors that would double the primitive cell, so an instability there could be missed. The usual correction of the interpolated phonons, from a finer mesh of k-points, couldn't be had, so they are interpolated plainly, which can put λ a fifth or more off.", "Its λ is over 1.3, and one so large is often overstated. In our test, three compounds with one got about two to four times the λ that measurements give. The Fermi level lies on a narrow peak, where the density of states is 27% above its mean over about 0.2 eV either way. The smeared phonons don't feel that peak, and scattering would wash it out, so λ may be too high. Spin fluctuations are left out, and if they are strong here they would lower the transition, or remove it."]}, "run_times": {"this_property": ["r²SCAN single point, 2 runs (8 atoms): 3 s (5×5×5 k-mesh) and 9 s (686 k-points) on 4 vCPUs.", "r²SCAN relaxation (8 atoms, 7×7×7 k-mesh, 3 steps): 6 s on 4 vCPUs (Intel Xeon 6975P-C).", "r²SCAN DFPT electron–phonon coupling with its ground state, Boltzmann resistivity and Eliashberg equations (8 atoms, 6×6×6 k-mesh, 3×3×3 q-mesh, 16×16×16 fine k- and q-mesh): 50 min on 16 vCPUs (Intel Xeon).", "r²SCAN DFPT electron–phonon coupling with its ground state, Boltzmann resistivity and Eliashberg equations, stopped early after an imaginary phonon (8 atoms, 256 k-points, 32-point q-mesh): 35 s on 60 vCPUs (AMD EPYC).", "Together these used 14 vCPU-hours."]}}